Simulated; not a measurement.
{"formula": "Ba3CdGe2O8", "space_group": "P-3m1", "property": "orbital make-up of the electronic states", "method": {"name": "r²SCAN, with Löwdin's projections of the states", "program": "our DFT code", "known_error": "In our tests on 61 crystals, our DFT code and VASP agreed within 0.05 eV on a centre and 1 point on a share nine times in ten, but another choice of orbitals often changes a share by 10 to 60% of itself, and typically moves a centre by 0.1 eV, or by 0.3 for an early metal's d and 0.7 for a metal's p."}, "notes": ["Our DFT code projects the states on free atoms' orbitals, made orthogonal by Löwdin's method, and our own script averages over energy, so counts and shares are approximate.", "A shell's centre is the mean energy of the middle 80% of its filled states, over all its element's atoms, and its marks are the means around their 10% and 90% points. Its count includes its share of the bonds, so a formally empty shell has one too.", "What a shell has below the lowest energy that is counted, as in the 2s bands of N, O and F, is left out, so its count can be short.", "In our tests against measurement (in arXiv:1505.05245 and arXiv:2007.11150), r²SCAN put the d states of Zn and Cd 1.6 to 3.2 eV too high.", "Energies are from the valence-band top, and states are counted down to −12 eV, or −17 for Ba 5p, Cd 4d and Ge 4s. A shell may have gaps between its marks, so its centre is a mean and needn't be a level. Weight in a distant band can pull a mark far out, and the centre too.", "The shares of the highest filled and the lowest empty state are means over any states that are degenerate with them. Those within 0.3 eV can differ, since a flatter band nearby can outweigh that state.", "The empty d shell of Ba is projected on for the shares, and not for the counts.", "The d shell of Ba is wide enough to take in part of the neighbours' states, so its weight in the filled states can be too high.", "These states are calculated without spin–orbit coupling, which would split Ba 5p.", "The remaining notes are on the crystal's structure and ground state.", "The gap in r²SCAN is typically 20 to 30% too narrow, by our tests."], "caution": "Some of these results are doubtful; see the notes after them.", "structure": {"cell": {"a": 5.855, "c": 7.494}, "sites": [["Ba", "1a", 0, 0, 0], ["Ba", "2d", "1/3", "2/3", 0.3413], ["Cd", "1b", 0, 0, 0.5], ["Ge", "2d", "1/3", "2/3", 0.786], ["O", "2d", "1/3", "2/3", 0.0154], ["O", "6i", 0.1728, 0.8272, 0.6936]], "relaxed_in": "r²SCAN", "starting_structure": "a calculated one from the Materials Project"}, "values": {"filled_shells": {"Ba 5p": {"electrons_per_atom": 5.9, "centre_eV": -10.41, "lower_mark_eV": -10.6, "upper_mark_eV": -9.6}, "Cd 4d": {"electrons_per_atom": 10.0, "centre_eV": -6.14, "lower_mark_eV": -6.9, "upper_mark_eV": -4.0}, "Ge 4s": {"electrons_per_atom": 0.5, "centre_eV": -6.14, "lower_mark_eV": -7.8, "upper_mark_eV": -4.3}, "Ge 4p": {"electrons_per_atom": 1.0, "centre_eV": -3.07, "lower_mark_eV": -5.9, "upper_mark_eV": -1.8}, "O 2p": {"electrons_per_atom": 5.2, "centre_eV": -1.46, "lower_mark_eV": -4.7, "upper_mark_eV": -0.3}}, "shares_within_0.3_eV_of_the_valence_band_top_percent": {"O 2p": 94, "Ba 5d": 2, "Cd 4d": 2, "the rest": 2}, "shares_within_0.3_eV_of_the_conduction_band_bottom_percent": {"Ge 4s": 12, "O 2p": 11, "Ba 5d": 1, "the rest": 77}, "shares_of_the_highest_filled_state_percent": {"O 2p": 94, "Cd 4d": 3, "Ba 5d": 2, "the rest": 2}, "shares_of_the_lowest_empty_state_percent": {"Ge 4s": 11, "O 2p": 8, "the rest": 81}}, "ground_state": {"method": "r²SCAN", "program": "our DFT code", "energy_above_hull_meV_per_atom": 10, "magnetic_order": "none"}, "notes_on_the_results": {"notes": ["The highest energy at which Ba 5p holds most of the states is −10.14 eV, and the next band begins 2.85 eV above that.", "The rest of the states lies in shells that aren't named, such as most elements' outer s, or in no orbital, as between the atoms. At the conduction-band bottom it is so large that the named shells are a poor description. Most metals' empty p shells aren't projected on, so their neighbours' counts and shares take in part of that weight."]}, "run_times": {"this_property": ["Our DFT code, r²SCAN single point with density of states, 2 runs (14 atoms, 100 k-points, 968-point k-mesh for the density of states): 31 to 33 s each on 16 vCPUs (Intel Xeon).", "Of these, the runs added for the analysis of the shells (methods run: r²SCAN) used 8.8 vCPU-minutes.", "Of these, the runs added for the analysis of the band edges (methods run: r²SCAN) used 8.3 vCPU-minutes.", "A calculation may also rest on runs that weren't added for it."]}}